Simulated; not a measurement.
{"formula": "Y5In2Si", "space_group": "Pbam", "property": "electric field gradients and quadrupole couplings", "method": {"name": "r²SCAN", "program": "dft", "known_error": "In our tests on 74 crystals, 83 quadrupole couplings of various elements lay typically 10% from the measured ones, and within 25% four times in five, though small ones can be far off."}, "notes": ["The gradients are for atoms at rest. Vzz is the tensor's principal value of largest size. A coupling is the size of eQVzz/h, for the isotope's tabulated quadrupole moment Q (Stone, IAEA, INDC(NDS)-0833, 2021). A site's number counts its element's sites in the structure's order.", "Spin–orbit coupling is left out, which can move the gradients at and beside In. In our tests it moved some heavy elements' by next to nothing, and Bi's in Bi₂Se₃ by over half."], "caution": "Some of these results are doubtful; see the notes after them.", "structure": {"cell": {"a": 7.136, "b": 12.64, "c": 4.882}, "sites": [["Y", "2a", 0, 0, 0], ["Y", "4g", 0.1416, 0.2824, 0], ["Y", "4h", 0.17, 0.5855, 0.5], ["In", "4h", 0.0925, 0.838, 0.5], ["Si", "2c", 0, 0.5, 0]], "relaxed_in": "r²SCAN", "starting_structure": "a calculated one from the Alexandria database"}, "values": {"sites": {"Y1": {"Vzz_1e21_V_per_m2": 11.1, "asymmetry": 0.5}, "Y2": {"Vzz_1e21_V_per_m2": -2.32, "asymmetry": 0.46}, "Y3": {"Vzz_1e21_V_per_m2": 3.71, "asymmetry": 0.17}, "In": {"Vzz_1e21_V_per_m2": 10.8, "asymmetry": 0.31, "Vzz_axis": "at 54° to its shortest bond (to Y)", "isotope": "115In", "quadrupole_coupling_size_MHz": 202, "highest_NQR_line_MHz": 33.4}, "Si": {"Vzz_1e21_V_per_m2": 4.28, "asymmetry": 0.46}}}, "ground_state": {"method": "r²SCAN", "program": "dft", "energy_above_hull_meV_per_atom": 59, "magnetic_order": "none"}, "notes_on_the_results": {"notes": ["By Löwdin's projections, In's p orbital along the axis of Vzz holds 0.82 electrons, and the two across it 0.96 each on average. These counts move charge from anions to cations, so they compare only between sites with like neighbours, and to about 0.03 electron. In our tests an imbalance of under 0.2 electron followed the gradient poorly.", "At Y1, Y2, Y3 and Si, a coarser mesh of k-points may change the gradient by up to a quarter, or by 0.04 × 10²¹ V/m² where it is small."]}, "run_times": {"this_property": ["r²SCAN single point with electric field gradients, 2 runs (16 atoms): 19 s (210 k-points) and 29 s (448 k-points) on 16 vCPUs (Intel Xeon).", "r²SCAN single point (16 atoms, 210 k-points): 29 s on 16 vCPUs (Intel Xeon).", "Together these used 21 vCPU-minutes."]}}